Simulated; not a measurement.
{"formula": "Ag2WO4", "space_group": "Pnnm", "property": "spin–orbit splittings at the band edges", "method": {"name": "r²SCAN with spin–orbit coupling", "program": "dft", "known_error": "In our tests on 11 semiconductors with no atom heavier than tellurium, r²SCAN's split-off energies were typically 5% under the measured ones (in Carrier and Wei, arXiv:cond-mat/0403409), while its gaps are usually too narrow, and its spin splittings have had only one test against measurement (Sakano et al., arXiv:1205.3005)."}, "notes": ["The bands, and so the gap, were made self-consistent with spin–orbit coupling, with no atom moved.", "The crystal has an inversion, which with time reversal keeps every level twofold, so no band's spins are split.", "Coordinates of k are in the reciprocal axes of the conventional cell.", "The remaining notes are on the crystal's structure and ground state.", "r²SCAN puts Cu's and Ag's filled d levels too high, so such a compound's gap is typically 0.8 to 1.5 eV too narrow, and can close."], "structure": {"cell": {"a": 6.169, "b": 10.136, "c": 12.125}, "sites": [["Ag", "2a", 0, 0, 0], ["Ag", "2c", 0, 0.5, 0], ["Ag", "4e", 0, 0, 0.2818], ["Ag", "8h", 0.0117, 0.2456, 0.1491], ["W", "4f", 0, 0.5, 0.3558], ["W", "4g", 0.4858, 0.7262, 0], ["O", "4g", 0.2961, 0.3896, 0], ["O", "4g", 0.3391, 0.916, 0], ["O", "8h", 0.1655, 0.6535, 0.3896], ["O", "8h", 0.1823, 0.1748, 0.3867], ["O", "8h", 0.1857, 0.4228, 0.2637]], "relaxed_in": "r²SCAN", "starting_structure": "a calculated one from the Materials Project"}, "values": {"r²SCAN_gap_without_the_coupling_eV": 1.87, "r²SCAN_gap_with_the_coupling_eV": 1.81, "valence_top_at": "near k = (0, 0.25, 0)", "conduction_bottom_at": "zone-boundary point k = (0, 0.5, 0.5)", "valence_spin_splitting_meV": 0, "valence_spin_splitting_coefficient_α_eV_Å": 0, "conduction_spin_splitting_meV": 0, "conduction_spin_splitting_coefficient_α_eV_Å": 0}, "measured": ["Measured on Ag2WO4 (Fd-3m): band gap 3.21 eV (powder, diffuse reflectance)."], "ground_state": {"method": "r²SCAN", "program": "dft", "energy_above_hull_meV_per_atom": 0, "magnetic_order": "none"}, "notes_on_the_results": {"notes": ["Without the coupling, neither edge is a threefold level that lies clear of the other bands, so no split-off energy is given.", "The remaining notes are on the crystal's structure and ground state.", "The crystal's relaxation began in space group Pnn2 with 56 atoms in the primitive cell, and ended within 0.03 Å of the higher symmetry of space group Pnnm."]}, "run_times": {"this_property": ["r²SCAN+SOC single point with band energies (56 atoms, 12 k-points, with a search for the band edges over many further k-points): 2.8 min on 16 vCPUs (AMD EPYC)."]}}